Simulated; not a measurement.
{"formula": "Rb4YAc3O8", "space_group": "R-3m", "property": "spin–orbit splittings at the band edges", "method": {"name": "r²SCAN with spin–orbit coupling", "program": "dft", "known_error": "In our tests on 11 semiconductors with no atom heavier than tellurium, r²SCAN's split-off energies were typically 5% under the measured ones (in Carrier and Wei, arXiv:cond-mat/0403409), while its gaps are usually too narrow, and its spin splittings have had only one test against measurement (Sakano et al., arXiv:1205.3005)."}, "notes": ["The bands, and so the gap, were made self-consistent with spin–orbit coupling, with no atom moved.", "The crystal has an inversion, which with time reversal keeps every level twofold, so no band's spins are split.", "The remaining notes are on the crystal's structure and ground state.", "The gap in r²SCAN is typically 20 to 30% too narrow, by our tests.", "With spin–orbit coupling a gap in r²SCAN is usually too narrow, so it needn't be nearer the real one than the gap without."], "structure": {"cell": {"a": 7.554, "c": 19.709}, "sites": [["Rb", "3a", 0, 0, 0], ["Rb", "9e", 0.5, 0, 0], ["Y", "3b", 0, 0, 0.5], ["Ac", "9d", 0.5, 0, 0.5], ["O", "6c", 0, 0, 0.2298], ["O", "18h", 0.1569, 0.8431, 0.5606]], "relaxed_in": "r²SCAN", "starting_structure": "a calculated one from the Alexandria database"}, "values": {"r²SCAN_gap_without_the_coupling_eV": 3.37, "r²SCAN_gap_with_the_coupling_eV": 3.1, "valence_top_at": "Γ", "conduction_bottom_at": "Γ", "valence_spin_splitting_meV": 0, "valence_spin_splitting_coefficient_α_eV_Å": 0, "conduction_spin_splitting_meV": 0, "conduction_spin_splitting_coefficient_α_eV_Å": 0}, "ground_state": {"method": "r²SCAN", "program": "dft", "energy_above_hull_meV_per_atom": 28, "magnetic_order": "none"}, "notes_on_the_results": {"notes": ["Without the coupling, neither edge is a threefold level that lies clear of the other bands, so no split-off energy is given."]}, "run_times": {"this_property": ["r²SCAN+SOC single point with band energies (16 atoms, 3×3×3 k-mesh, with a search for the band edges over many further k-points): 2.6 min on 16 vCPUs (Intel Xeon)."]}}